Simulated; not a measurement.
{"formula": "YbP5", "space_group": "P2_1/m", "property": "Bader charges", "method": {"name": "r²SCAN, with Bader's analysis of the density", "program": "our DFT code", "known_error": "In our tests on over 100 crystals, our DFT code's and VASP's mean charges of an element differed by 0.01 e in the median, and by about 0.3 e at most, in perchlorates, where our DFT code's match a calculation with all the electrons."}, "notes": ["Sites are numbered by element in the order of the structure's list, and are given only where an element's atoms differ by 0.05 e or more.", "A Bader charge is not an oxidation state: in a salt it's usually smaller, and in an alloy it also counts how the atoms share the space.", "Our own script averages the atoms' charges, and gives any maximum of the density on a bond between two like atoms of a non-metal or metalloid to those atoms.", "Electrons between the atoms, as in an electride, count as an atom's unless the density has a maximum there.", "The values leave out spin–orbit coupling.", "The remaining notes are on the crystal's structure and ground state.", "r²SCAN binds trivalent Yb too weakly, by about 0.6 eV for each Yb atom beyond its usual error, and divalent YbCl₂ by 0.4, in our tests against measurement. It also puts Yb's filled 4f levels too high, which narrows the gap of a compound of divalent Yb or closes it.", "r²SCAN can give a metal moments that are too large, or that the real one lacks, and can choose the wrong order."], "caution": "The crystal's structure or ground state is in some doubt; see the notes after the results.", "structure": {"cell": {"a": 4.922, "b": 9.447, "c": 5.355, "beta": 103.96}, "sites": [["Yb", "2e", 0.0208, 0.25, 0.3636], ["P", "2e", 0.2751, 0.25, 0.9135], ["P", "4f", 0.2969, 0.5428, 0.4032], ["P", "4f", 0.3846, 0.5943, 0.0336]], "relaxed_in": "r²SCAN", "starting_structure": "a calculated one from the Materials Project"}, "values": {"mean_charges_e": {"Yb": 1.65, "P": -0.33}, "charges_of_unlike_sites_e": {"P1": -0.48, "P2": -0.41, "P3": -0.17}, "mean_basin_volumes_Å3": {"Yb": 16.1, "P": 20.9}}, "ground_state": {"method": "r²SCAN", "program": "our DFT code", "energy_above_hull_meV_per_atom": 13, "magnetic_order": "antiferromagnetic"}, "notes_on_the_results": {"notes": ["The remaining notes are on the crystal's structure and ground state.", "Another structure of this formula, one from the Materials Project in space group P2_1, lies 13 meV per atom below the crystal."]}, "run_times": {"this_property": ["Our DFT code, r²SCAN single point with Bader charges (24 atoms, 192 k-points, spin-polarised): 2.0 min on 16 vCPUs (AMD EPYC)."]}}